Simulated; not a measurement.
{"formula": "Ir2HfIn", "space_group": "I4/mmm", "property": "Mössbauer parameters", "of": {"nucleus": "193Ir"}, "method": {"name": "r²SCAN", "program": "dft", "known_error": "These runs use's own PAW data, which differ from the ground state's."}, "notes": ["Spin–orbit coupling is left out, which can move the gradients at and beside Ir, Hf and In. In our tests it moved some heavy elements' by next to nothing, and Bi's in Bi₂Se₃ by over half."], "values": {"sites": {"Ir": {"isomer_shift_mm_per_s": -0.17, "quadrupole_splitting_mm_per_s": 1.21, "Vzz_1e21_V_per_m2": 7.83, "asymmetry": 0, "Vzz_axis": "along c"}}}, "structure": {"cell": {"a": 4.316, "c": 7.239}, "sites": [["Ir", "4d", 0, 0.5, 0.25], ["Hf", "2a", 0, 0, 0], ["In", "2b", 0, 0, 0.5]], "relaxed_in": "r²SCAN", "starting_structure": "a calculated one from the Open Quantum Materials Database"}, "ground_state": {"method": "r²SCAN", "program": "dft", "energy_above_hull_meV_per_atom": 0, "magnetic_order": "none"}, "notes_on_the_results": {"notes": ["The parameters are for atoms at rest. Velocities are for the γ ray of 73 keV. The splitting has the sign of eQVzz, for the ground level's tabulated quadrupole moment Q of +751 mb (Stone, IAEA, INDC(NDS)-0833, 2021).", "By Löwdin's projections in the DFT code, Ir's d orbitals hold 8.10 electrons, and dxy + dx²−y² − (dxz + dyz)/2 − dz² is −0.11, with z along the axis of Vzz. These counts move charge from anions to cations, so they compare only between sites with like neighbours, and to about 0.03 electron. A positive imbalance makes Vzz more positive, but uneven p orbitals, which aren't counted, often outweigh it.", "The isomer shift is against Ir metal, from the density at the nucleus by a straight line that is fitted to the measured shifts of 7 sites. So few sites make the known error itself unsure, and five of them are complex ions, which we calculated in salts of our own choice."]}, "run_times": {"this_property": ["r²SCAN single point with electric field gradients (4 atoms, 16,000 k-points): 81 s on 4 vCPUs (Intel Xeon).", "r²SCAN single point with electric field gradients on a coarser k-mesh as a check (4 atoms, 19×19×19 k-mesh): 87 s on 4 vCPUs (Intel Xeon).", "r²SCAN single point (4 atoms, 3,456 k-points): 26 s on 4 vCPUs (AMD EPYC).", "Together these used 13 vCPU-minutes."]}}